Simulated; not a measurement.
{"kind": "the pinning of a ferroelectric domain wall by a point defect", "material": "HfO₂", "phase": "the polar orthorhombic phase (Pca2₁), with its long axis a, its polar and spacer layers of oxygen stacked along b, and its polar axis c. Its non-polar parent is taken as the cubic fluorite", "condition": "on its own relaxed lattice", "wall": "180° wall on (010), with the tetragonal pattern kept and the polar layers in register", "domains": "B is A under the operation (−a,b,−c) about a cation's site of the cubic fluorite. The tetragonal pattern is the oxygen columns' alternating shift along a.", "route": "As the wall moves, each oxygen stays within its own tetrahedron of cations.", "defect": "Y in place of Hf paired with a vacancy of O, with a charge of +1", "site": "at (0, 0, 0) and (−0.25, −0.25, 0.25) of the non-polar parent's cell. The oxygen's site has 3 cation neighbours in A and 3 in B", "method": "Plane-wave PAW DFT at 0 K, with no applied field and no zero-point energy, in our DFT code, whose builds are named with the runs below. The main method is r²SCAN+rVV10, on whose forces the structures were relaxed. The periodic cell has 216 sites and two walls, and is 45 Å long. Its vectors are held at the clean cell's, midway through a step. The defect repeats every 7.3 Å along the wall, one to 53 Å², and every energy is for that area. A uniform background balances its charge, with no correction. Its images make a charged sheet, whose field can attract a wall that is more polarisable than a domain. One wall was put at 4 places, 5.0 Å apart. At each, the defect began on its own site, wherever the switching had carried that, and its diffusion wasn't searched. Deep in a domain the defect lies 13.2 Å or more from either wall. Each time DFT relaxed it, the learned potential PET-MAD then relaxed 11 shaken copies, and DFT tried the lowest other forms that it found, and those from the wall's other places, if any. PET-MAD also relaxed up to 22 starts each time with one nearby oxygen moved by about 1 Å. DFT tried up to three low forms from those, and any like forms from the other places, short of a hop, which lowered none of the structures. Switching carries one part of the defect along, and a wall that leaves it behind wasn't calculated. A wall's stated distance leaves out any slide or lean of under a fifth of a step. At its lowest place, the host's moves and any empty site count from a clean cell whose wall lies only about there, which can shift them by 0.1 Å or more. A climbing elastic band joins each place to the next. It began on the clean wall's path, and on another too where PET-MAD found a lower one from other orders of the moving rows. The values in r²SCAN, PBEsol, LDA and HSE06 are single points on the main method's structures, stretched to each one's own lattice, which tend to agree better than separate relaxations would. At this wall the LDA can favour the form halfway through a step, where it usually has no point. So its barriers, which count from a band's ends, can lie far under its highest climbs, as they did by 21 to 69% in three alloys that are rich in Zr. Our DFT code's energies are on a shifted 2×2×1 k-mesh, at a cutoff of 540 eV (510 in HSE06). Its search for lower electronic states was on for each of those points, which were closed shells, without spin.", "numerical_checks": "For 55 cases in AlN, GaN and ZnO, a cell of 1.5 or 2 times the area, with longer columns, changed 54 bindings by 0.012 eV on average (7% of their mean size, and 0.15 eV at most, though some under 0.04 eV rose by half or more), and one by 0.22 eV, or 46% (GaN's N vacancy with a charge of +3, which took another form in the wider cell). But the barrier through the defect, less the clean wall's, fell in 46 of the 47 that have one, on average by about 100% of its mean size, and in nine enough to change its sign. For three defects in PbTiO₃, at 2.25 times the area, those two changes were 27% and 87%. For six at HfO₂'s Pbca wall, at twice the area, they were 7% and 104%, and for a charged vacancy the second changed sign. At another of HfO₂'s (010) walls three bindings fell by 8 to 38%, most for a charged vacancy that had held the wall partway through a step. So barriers, and such bindings, hold only for the cell that is named. Other walls of fluorites, and the niobates, hadn't been compared so. In 16 cases VASP's bindings on the same structures differed by 4% on average. Three times as many shaken copies changed none of 15 defects in AlN, HfO₂ and PbTiO₃ by over 1 meV, but shakes can miss a lower form altogether. Only fluorites can have had such starts, and the method says if they did. ", "series": ["The 180° wall on (010), with the tetragonal pattern kept and the polar layers in register, moving so that each oxygen stays within its own tetrahedron of cations, in HfO₂, on its own relaxed lattice, with a defect at (0, 0, 0) and (−0.25, −0.25, 0.25) of the non-polar parent's cell, in a supercell of 216 sites, changing the defect", "The 180° wall on (010), with the tetragonal pattern kept and the polar layers in register, moving so that each oxygen stays within its own tetrahedron of cations, with Y in place of a cation paired with a vacancy of O, with a charge of +1, at (0, 0, 0) and (−0.25, −0.25, 0.25) of the non-polar parent's cell, in a supercell of 216 sites, changing the crystal"], "lab_check": "No measured wall energy, barrier or binding energy was found for HfO₂ or ZrO₂, so these values are unchecked. Of the first twelve 180° walls calculated in Hf₀.₅Zr₀.₅O₂, the main method's lowest is the one that is locally Pbca, which is the one that has been imaged (PMC8814215). That is a weak test, since earlier calculations agree. A preprint's line scans find more La at two of HfO₂'s walls than in the domains (arXiv:2603.15041), and our mark, set beforehand, was that La paired with a vacancy binds by over 0.05 eV at more than half of the walls. It does so at four of the six that were calculated, one of them by only 0.07 eV, and the other two give no binding, since the vacancy hops. That too is weak, as it tests only a sign, and our rule for telling a hop was settled after those runs.", "doubts": ["Some of these results are doubtful; see the notes after them."], "frame": "The wall lies in the xy plane, with the domain A above it and B below, and a step moves it upwards, so that B grows. From the non-polar parent, A's cations are shifted against its anions towards +x, and B's towards −x, and at a 90° wall both towards +z as well. A row is a line of atoms along x.", "meanings": "The binding energy is how far the lowest of the wall's places lies below the defect deep in the domain that it prefers. It's about zero or negative for a defect that repels the wall. It's counted from the named site, and another may be far lower even in a domain. The highest climb is the largest rise from any place to a later one as the wall passes, where steps beyond those calculated are taken to have the clean barrier.", "binding_energy_eV": {"r²SCAN+rVV10": 1.251, "r²SCAN": 1.118, "PBEsol": 1.154, "LDA": 1.329, "HSE06": 1.126}, "energy_deep_in_B_less_that_deep_in_A_eV": {"r²SCAN+rVV10": 0.11, "r²SCAN": 0.107, "PBEsol": 0.097, "LDA": 0.098, "HSE06": 0.072}, "clean_wall's_barrier_eV": {"r²SCAN+rVV10": 0.264, "r²SCAN": 0.282, "PBEsol": 0.234, "LDA": 0.191, "HSE06": 0.254}, "highest_climb_to_pass_the_defect_upwards_and_downwards_eV": {"r²SCAN+rVV10": [1.624, 1.515], "r²SCAN": [1.507, 1.401], "PBEsol": [1.486, 1.389], "LDA": [1.618, 1.52], "HSE06": [1.452, 1.38]}, "agreement": "The methods agree on the sign of the defect's binding energy to the wall, and span 16% of the largest value. The methods agree on the sign of the highest climb to pass the defect, in the harder direction, less the clean wall's barrier, and span 16% of the largest value.", "as_the_wall_passes": {"states": ["defect deep in A", "wall 1.9 Å below the pair's middle", "defect deep in B"], "energies_eV": {"r²SCAN+rVV10": [0.0, -1.251, 0.11], "r²SCAN": [0.0, -1.118, 0.107], "PBEsol": [0.0, -1.154, 0.097], "LDA": [0.0, -1.329, 0.098], "HSE06": [0.0, -1.126, 0.072]}}, "in_r²SCAN+rVV10": {"clean_wall_energy_mJ_per_m2": 420, "single_domain": {"lattice_Å": {"a": 5.231, "b": 5.018, "c": 5.043}, "change_of_polarisation_as_the_wall_passes_by_Berry_phases_µC_per_cm2": 108.0}, "deep_in_A": {"Y in place of Hf": {"distances_to_the_nearest_counter_ions_Å": [2.17, 2.2, 2.25, 2.26, 2.27, 2.27, 2.92, 3.45], "Bader_charge": 2.22}, "a vacancy of O": {"distances_of_the_nearest_counter_ions_from_the_empty_site_Å": [2.1, 2.31, 2.34, 3.27]}, "from_the_first_part_to_the_second_Å": [0.78, -0.85, -1.75], "furthest_move_of_a_host_atom": "O, by 0.37 Å"}, "deep_in_B": {"Y in place of Hf": {"distances_to_the_nearest_counter_ions_Å": [2.17, 2.2, 2.21, 2.25, 2.27, 2.27, 2.72, 3.53], "Bader_charge": 2.24}, "a vacancy of O": {"distances_of_the_nearest_counter_ions_from_the_empty_site_Å": [2.14, 2.26, 2.41, 3.27]}, "from_the_first_part_to_the_second_Å": [1.83, -0.58, -0.96], "furthest_move_of_a_host_atom": "O, by 0.51 Å"}, "at_the_lowest_of_the_wall's_places": {"Y in place of Hf": {"distances_to_the_nearest_counter_ions_Å": [2.18, 2.21, 2.24, 2.26, 2.27, 2.37, 2.48, 3.5], "Bader_charge": 2.24}, "a vacancy of O": {"distances_of_the_nearest_counter_ions_from_the_empty_site_Å": [2.07, 2.29, 2.43, 2.82]}, "from_the_first_part_to_the_second_Å": [1.05, -1.04, -1.45], "furthest_move_of_a_host_atom": "O, by 0.37 Å"}}, "from_the_last_filled_level_to_the_first_empty_one_on_the_k-mesh_deep_in_A_deep_in_B_and_at_the_lowest_place_eV": {"about": "The charged sheet bends the bands across this cell, which can narrow these by 1 eV or more, and in a squat cell its images can widen them. So they're neither the crystal's gap nor a lone defect's level.", "r²SCAN+rVV10": [3.09, 3.41, 3.76], "HSE06": [4.11, 4.44, 4.8], "with_the_walls_and_no_defect": {"r²SCAN+rVV10": 4.94, "HSE06": 6.09}}, "structure_in_r²SCAN+rVV10": {"about": "The atoms within 3.9 Å of the first-named part of the defect at the lowest of the wall's places, in Å from it.", "atoms": ["Y 0.000 0.000 0.000", "O -1.297 -1.320 1.147", "O -1.388 1.052 -1.365", "O -1.210 1.324 1.336", "O 1.387 1.176 1.346", "O 1.310 -1.580 0.970", "O 1.266 1.421 -1.414", "O -1.253 -1.649 -1.372", "Hf -2.403 2.410 0.039", "Hf 2.549 -0.248 2.389", "O 0.753 -0.801 3.326", "Hf 0.031 -2.562 2.398", "Hf -2.506 -0.277 2.442", "Hf 0.054 2.653 2.401", "Hf 2.627 2.431 0.011", "Hf -0.145 2.576 -2.574", "Hf -2.547 -0.095 -2.649", "Hf -2.417 -2.800 0.011", "Hf 2.586 0.045 -2.755", "Hf -0.121 -2.816 -2.640", "Hf 2.640 -2.822 0.039", "O 1.129 -3.522 -1.194"]}, "notes_on_the_results": {"doubts": ["At 3 of its places the flat wall was no minimum, and all or part of it moved with no barrier.", "The wall rested on only one side of the defect, so no band passes it, and the highest climb is only an estimate from the clean barrier."]}, "run_times": ["r²SCAN+rVV10 relaxation of the unit cell in our DFT code, with starts or steps proposed by the learned potential PET-MAD, and its Berry phases (12 atoms): 73 s on 8 vCPUs (AMD EPYC).", "r²SCAN+rVV10 relaxations and elastic bands of a clean wall in our DFT code, with starts or steps proposed by the learned potential PET-MAD (108 atoms): 2,751 s on 8 vCPUs (AMD EPYC).", "r²SCAN+rVV10 single points in our DFT code, with a search for lower electronic states (108 atoms): 905 s on 8 vCPUs (AMD EPYC).", "r²SCAN+rVV10 relaxations and elastic bands of the clean wall in the defect's cell, in our DFT code, with starts or steps proposed by the learned potential PET-MAD (216 atoms): 2,625 s on 32 vCPUs (AMD EPYC).", "r²SCAN+rVV10 relaxations of the defect with the wall at one place, in our DFT code, with starts or steps proposed by the learned potential PET-MAD, 6 runs (215 atoms): 471 to 1,012 s each on 16 vCPUs (AMD EPYC).", "r²SCAN+rVV10 relaxations in our DFT code, where the defect's forms at the wall's places differed, from each other's (215 atoms): 2,422 s on 16 vCPUs (AMD EPYC).", "a search by the learned potential PET-MAD for forms of the defect with one anion moved far, and r²SCAN+rVV10 relaxations in our DFT code of any low ones, 6 runs (215 atoms): 197 to 493 s each on 16 vCPUs (AMD EPYC, Intel Xeon).", "r²SCAN+rVV10 single points in our DFT code, with a search for lower electronic states, 2 runs (215 to 216 atoms): 903 to 1,195 s each on 16 vCPUs (AMD EPYC).", "r²SCAN relaxation of the unit cell in our DFT code, with starts or steps proposed by the learned potential PET-MAD, and its Berry phases (12 atoms): 61 s on 8 vCPUs (AMD EPYC).", "r²SCAN single points in our DFT code, with a search for lower electronic states, 2 runs (215 to 216 atoms): 966 to 1,281 s each on 16 vCPUs (AMD EPYC).", "PBEsol relaxation of the unit cell in our DFT code, with starts or steps proposed by the learned potential PET-MAD, and its Berry phases (12 atoms): 63 s on 8 vCPUs (AMD EPYC).", "PBEsol single points in our DFT code, with a search for lower electronic states, 2 runs (215 to 216 atoms): 302 to 591 s each on 16 vCPUs (AMD EPYC, Intel Xeon).", "LDA relaxation of the unit cell in our DFT code, with starts or steps proposed by the learned potential PET-MAD, and its Berry phases (12 atoms): 55 s on 8 vCPUs (AMD EPYC).", "LDA single points in our DFT code, with a search for lower electronic states, 2 runs (215 to 216 atoms): 310 to 764 s each on 16 vCPUs (AMD EPYC, Intel Xeon).", "HSE06 relaxation of the unit cell in our DFT code, with starts or steps proposed by the learned potential PET-MAD (12 atoms): 63 s on 8 vCPUs (AMD EPYC).", "HSE06 single points in our DFT code, with a search for lower electronic states (216 atoms): 168 s on one H200.", "HSE06 single points in our DFT code, with a search for lower electronic states (215 atoms): 2,686 s on 32 vCPUs (AMD EPYC)."]}